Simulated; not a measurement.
{"formula": "CrNi9Zn2", "space_group": "P4/mmm", "property": "orbital make-up of the electronic states", "method": {"name": "r²SCAN, with Löwdin's projections of the states", "program": "our DFT code", "known_error": "In our tests on 61 crystals, our DFT code and VASP agreed within 0.05 eV on a centre and 1 point on a share nine times in ten, but another choice of orbitals often changes a share by 10 to 60% of itself, and typically moves a centre by 0.1 eV, or by 0.3 for an early metal's d and 0.7 for a metal's p."}, "notes": ["Our DFT code projects the states on free atoms' orbitals, made orthogonal by Löwdin's method, and our own script averages over energy, so counts and shares are approximate.", "A shell's centre is the mean energy of the middle 80% of its filled states, over all its element's atoms, and its marks are the means around their 10% and 90% points. Its count includes its share of the bonds, so a formally empty shell has one too.", "In our tests against measurement (in arXiv:1505.05245 and arXiv:2007.11150), r²SCAN put the d states of Zn and Cd 1.6 to 3.2 eV too high.", "Energies are from the Fermi level, and states are counted down to −12 eV, or −17 for Cr 3d and Zn 3d. A shell may have gaps between its marks, so its centre is a mean and needn't be a level. Weight in a distant band can pull a mark far out, and the centre too.", "Densities of states are of both spins, and are converged to about 5%, except beside narrow peaks and in dips. Those at the Fermi level are averaged over about 0.1 eV, so beside a steep edge they take in its tail.", "The rest of the states lies in shells that aren't named, such as most elements' outer s, or in no orbital, as between the atoms. Most metals' empty p shells aren't projected on, so their neighbours' counts and shares take in part of that weight.", "The remaining notes are on the crystal's structure and ground state.", "r²SCAN puts the magnetic metals Cr, Fe and Co too low in energy beside many of their compounds, so one that has been made can seem unstable, most of all where that element is among its competing phases.", "r²SCAN can give a metal moments that are too large, or that the real one lacks, and can choose the wrong order."], "structure": {"cell": {"a": 3.523, "c": 10.604}, "sites": [["Cr", "1a", 0, 0, 0], ["Ni", "1c", 0.5, 0.5, 0], ["Ni", "2e", 0, 0.5, 0.5], ["Ni", "2h", 0.5, 0.5, 0.3327], ["Ni", "4i", 0, 0.5, 0.1648], ["Zn", "2g", 0, 0, 0.3341]], "relaxed_in": "r²SCAN", "starting_structure": "a calculated one from the Alexandria database"}, "values": {"filled_shells": {"Cr 3d": {"electrons_per_atom": 5.1, "centre_eV": -2.59, "lower_mark_eV": -4.6, "upper_mark_eV": -0.5}, "Ni 3d": {"electrons_per_atom": 8.9, "centre_eV": -2.01, "lower_mark_eV": -3.8, "upper_mark_eV": -0.6}, "Zn 3d": {"electrons_per_atom": 10.0, "centre_eV": -7.26, "lower_mark_eV": -7.5, "upper_mark_eV": -6.5}}, "states_at_the_fermi_level_per_eV_per_atom": 0.7, "mean_states_per_eV_per_atom_in_ranges_from_the_fermi_level": {"−1.5 to 0 eV": 1.84, "−0.3 to 0 eV": 0.82, "0 to 0.3 eV": 0.68, "0 to 1.5 eV": 0.58}, "shares_at_the_fermi_level_percent": {"Ni 3d": 76, "Cr 3d": 12, "the rest": 12}, "states_at_the_fermi_level_per_eV_per_atom_of_its_element": {"Cr 3d": 0.97, "Ni 3d": 0.72, "Zn 3d": 0.015}}, "ground_state": {"method": "r²SCAN", "program": "our DFT code", "energy_above_hull_meV_per_atom": 6, "magnetic_order": "ferrimagnetic"}, "notes_on_the_results": {"notes": ["Within 1.5 eV of the Fermi level the density of states, per eV and atom and averaged over about 0.1 eV, is highest (2.58) at −1.40 eV. Within 1.5 eV of the Fermi level it is lowest (0.41) at +0.65 eV."]}, "run_times": {"this_property": ["Our DFT code, r²SCAN single point with density of states (12 atoms, 400 k-points, 2,527-point k-mesh for the density of states, spin-polarised): 89 s on 16 vCPUs (AMD EPYC)."]}}